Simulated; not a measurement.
{"formula": "Mg3Ni4Al", "space_group": "P4/mmm", "property": "relaxed structure and formation energy", "method": {"name": "r²SCAN", "program": "dft", "known_error": "On alloys and other crystals with few anions or none in our tests, it missed measured formation enthalpies by 0.05 eV per atom and volumes by 1.5% on average. Its competing phases and elements may have used any of our builds. Put on one zero, their energies agreed within 0.13 meV per atom in nine of ten, but about one magnetic run in fifty ended in another state."}, "notes": ["A learned potential took the relaxation's first steps, and DFT finished it. No distortion of lower symmetry was looked for, except any that an order of spins or orbitals brings, so the crystal may be unstable against one.", "The hull is built from a list of measured and predicted phases of these elements, in the same method. Most of those were relaxed by a learned potential and then loosely by DFT, which in a few left the potential's cell as it was.", "In our tests the cohesive energies of 22 transition metals missed by 0.4 eV per atom on average, and a compound carries its elements' errors in proportion.", "The states at the Fermi level are averaged over about 0.1 eV.", "A label such as Mg1 counts that element's sites, in the structure's order.", "The formation energy is relative to hcp Mg, ferromagnetic fcc Ni and fcc Al.", "Our list of phases has no other structure of this formula, so none was compared."], "values": {"formation_energy_eV_per_atom": -0.25, "energy_above_hull_meV_per_atom": 45, "cohesive_energy_eV_per_atom": 3.67, "band_gap_eV": 0.0, "states_at_fermi_level_per_eV_per_atom": 0.39, "unenhanced_sommerfeld_coefficient_mJ_per_K2_per_mol_of_atoms": 0.93, "density_g_per_cm3": 5.26, "volume_Å3_per_atom": 13.21, "magnetic_order": "none", "dimensions_of_bonding": 3, "is_polar": false, "nearest_neighbours_Å": {"Ni–Al": 2.46, "Mg–Ni": 2.61}, "neighbours": {"Mg1": "8 Ni at 2.62 Å and 4 Mg at 2.89 Å", "Mg2": "8 Ni (4 at 2.61 and 4 at 2.66 Å) and 4 Mg at 2.89 Å", "Ni1": "8 Mg (4 at 2.61 and 4 at 2.62 Å) and 4 Ni at 2.89 Å", "Ni2": "4 Al at 2.46 Å, 4 Mg at 2.66 Å and 5 Ni (1 at 2.71 and 4 at 2.89 Å)", "Al": "8 Ni at 2.46 Å [cube]"}, "shortest_distances_of_other_pairs_Å": {"Al–Al": 2.89, "Mg–Al": 3.06}, "lowest_mixture_of_other_formulas": [{"formula": "Mg2Ni3Al", "space_group": "P6_3/mmc", "share_of_atoms": 0.75, "formation_energy_eV_per_atom": -0.345, "structure_is_from": "OQMD"}, {"formula": "Mg2Ni", "space_group": "P6_222", "share_of_atoms": 0.125, "formation_energy_eV_per_atom": -0.123, "structure_is_from": "the Materials Project"}, {"formula": "MgNi2", "space_group": "P6_3/mmc", "share_of_atoms": 0.125, "formation_energy_eV_per_atom": -0.167, "structure_is_from": "the Materials Project"}], "energy_above_that_mixture_meV_per_atom": 45}, "structure": {"cell": {"a": 2.894, "c": 12.617}, "sites": [["Mg", "1a", 0, 0, 0], ["Mg", "2g", 0, 0, 0.2579], ["Ni", "2h", 0.5, 0.5, 0.1299], ["Ni", "2h", 0.5, 0.5, 0.3925], ["Al", "1b", 0, 0, 0.5]], "relaxed_in": "r²SCAN", "before_relaxation": {"source": "a calculated one from the Alexandria database", "space_group": "P4/mmm", "cell": {"a": 2.906, "c": 12.896}, "sites": [["Mg", "1a", 0, 0, 0], ["Mg", "2g", 0, 0, 0.2583], ["Ni", "2h", 0.5, 0.5, 0.1301], ["Ni", "2h", 0.5, 0.5, 0.3931], ["Al", "1b", 0, 0, 0.5]]}}, "notes_on_the_results": {"notes": ["The relaxed crystal is itself among the listed phases, one from Alexandria.", "No lower state came from starting with parallel or opposed spins. The first, coarse run had moments, which died in the relaxation."]}, "run_times": {"relaxation_and_ground_state": ["The learned potential PET-OMat, first guess at the structure, which DFT may not use (8 atoms): 9 s on 4 vCPUs (AMD EPYC).", "r²SCAN single point, 11 runs: from 11 s (8 atoms, 288 k-points, light settings) to 27 s (16 atoms, 144 k-points, spin-polarised, light settings) on 4 vCPUs (Intel Xeon), summing to 3.8 min.", "r²SCAN relaxation, 2 runs (8 atoms, 324 k-points, spin-polarised, 5 steps): 12 s each on 16 vCPUs (AMD EPYC).", "r²SCAN single point with band energies (8 atoms, 392 k-points, bands at 213 k-points): 25 s on 4 vCPUs (AMD EPYC).", "Together these used 24 vCPU-minutes."]}}